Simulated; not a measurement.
{"formula": "CaRu2O6", "space_group": "P-31m", "property": "magnetic ground state among collinear orders", "method": {"name": "r²SCAN", "program": "dft", "known_error": "On insulators without a U in our tests, it told rightly whether a magnet has a net moment or is an antiferromagnet in 124 of 135, missed measured ordered moments by 0.4 μB on average, and gave an order to 9 of 22 that really have none."}, "notes": ["The moments are spins alone, and a site's is that within a sphere whose radius is about 0.4 of its atom's shortest bond. That holds only a third to three quarters of a 4d or 5d ion's spin."], "caution": "Some of these results are doubtful; see the notes after them.", "values": {"magnetic_order": "antiferromagnetic", "kind_of_order_is_decided_in_this_method": true, "net_moment_μB_per_formula_unit": 0.0, "site_moments_μB": {"Ru": [1.43, -1.43]}, "list_of_orders": [{"order": "the ground state's order (spins opposed in all of the Ru–Ru pairs at 2.96 Å and all at 5.05 Å)", "energy_meV_per_magnetic_atom": -122}, {"order": "spins opposed in all of the Ru–Ru pairs at 2.96 Å and none at 5.05 Å", "energy_meV_per_magnetic_atom": -121}, {"order": "spins opposed in 2/3 of the Ru–Ru pairs at 2.96 Å and all at 5.05 Å", "energy_meV_per_magnetic_atom": -85}, {"order": "spins opposed in 2/3 of the Ru–Ru pairs at 2.96 Å and none at 5.05 Å", "energy_meV_per_magnetic_atom": -83}, {"order": "parallel spins", "energy_meV_per_magnetic_atom": 0}]}, "structure": {"cell": {"a": 5.176, "c": 4.905}, "sites": [["Ca", "1a", 0, 0, 0], ["Ru", "2d", "1/3", "2/3", 0.5], ["O", "6k", 0.3714, 0, 0.2868]], "relaxed_in": "r²SCAN", "starting_structure": "a calculated one from the Alexandria database"}, "ground_state": {"method": "r²SCAN", "program": "dft", "energy_above_hull_meV_per_atom": 0}, "notes_on_the_results": {"notes": ["By their coarse meshes of k-points, the list's energies can be several meV off.", "Spins are opposed in all of the Ru–Ru pairs at 2.99 Å.", "This is the lowest state found from nine collinear starts. The list's distances and energies, per Ru, are from rougher runs with fewer k-points, on the structure relaxed from parallel spins. With the two compared states relaxed and with the full k-points, this state lies 159 meV per Ru below parallel spins. The list leaves out further states, from −54 up.", "Without a U, the gap in r²SCAN of a compound with moments on an open d shell can be several times too narrow.", "The ground state leaves out spin–orbit coupling, which is strong on Ru, and can change or remove the moments, and with them the order and any gap."]}}